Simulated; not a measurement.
{"formula": "Mg5Sn2", "space_group": "Cmcm", "property": "Bader charges", "method": {"name": "r²SCAN, with Bader's analysis of the density", "program": "our DFT code", "known_error": "In our tests on over 100 crystals, our DFT code's and VASP's mean charges of an element differed by 0.01 e in the median, and by about 0.3 e at most, in perchlorates, where our DFT code's match a calculation with all the electrons."}, "notes": ["Sites are numbered by element in the order of the structure's list, and are given only where an element's atoms differ by 0.05 e or more.", "A Bader charge is not an oxidation state: in a salt it's usually smaller, and in an alloy it also counts how the atoms share the space.", "Our own script averages the atoms' charges, and gives any maximum of the density on a bond between two like atoms of a non-metal or metalloid to those atoms.", "Electrons between the atoms, as in an electride, count as an atom's unless the density has a maximum there.", "The values leave out spin–orbit coupling."], "structure": {"cell": {"a": 4.418, "b": 34.01, "c": 4.428}, "sites": [["Mg", "4c", 0, 0.0341, 0.25], ["Mg", "4c", 0, 0.25, 0.25], ["Mg", "4c", 0, 0.4645, 0.25], ["Mg", "4c", 0, 0.677, 0.25], ["Mg", "4c", 0, 0.8922, 0.25], ["Sn", "4c", 0, 0.5927, 0.25], ["Sn", "4c", 0, 0.807, 0.25]], "relaxed_in": "r²SCAN", "starting_structure": "a calculated one from the Alexandria database"}, "values": {"mean_charges_e": {"Mg": 1.18, "Sn": -2.96}, "charges_of_unlike_sites_e": {"Mg1": 0.68, "Mg2": 1.47, "Mg3": 0.86, "Mg4": 1.45, "Mg5": 1.45, "Sn1": -3.01, "Sn2": -2.91}, "mean_basin_volumes_Å3": {"Mg": 11.0, "Sn": 55.6}}, "ground_state": {"method": "r²SCAN", "program": "our DFT code", "energy_above_hull_meV_per_atom": 85, "magnetic_order": "none"}, "run_times": {"this_property": ["Our DFT code, r²SCAN single point with Bader charges (14 atoms, 495 k-points): 38 s on 16 vCPUs (Intel Xeon)."]}}